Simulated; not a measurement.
{"formula": "Cu2Ga2SeS3", "space_group": "C2", "property": "point defect", "of": {"defect": "S on Se's site"}, "method": {"name": "HSE06 supercell at one k-point, with the atoms held where r²SCAN left them after a search in PBEsol, and corrected for its size", "program": "VASP 6.6.1, with our DFT code for the band gap and the permittivities, and pydefect 0.10.1 for the correction", "known_error": "This sort of defect wasn't checked systematically, but donors' levels deeper than 0.1 eV were 0.3 eV from measured ones on average, and anion vacancies' 0.5 eV."}, "notes": ["Charges from +2 to −2 were calculated, in a supercell of 48 atoms whose images lie 10.0 Å apart. There, at one mean-value k-point, away from Γ, VASP relaxed 16 defect structures with PBEsol, and then, with r²SCAN, the best at each charge that the defect held. A relaxation stops, often at its first step in the second functional, once it is predicted to gain under 4 meV more in the first or 8 meV in the second, and that gain is counted. One that runs out of steps may have up to 50 meV left. The size correction (after Kumagai and Oba) uses a static permittivity of 9.9 to 10.7 by axis.", "VASP then ran HSE06 on one of the defect's structures and on the perfect cell, with the atoms held. Those are the states that were stable in r²SCAN or might become so, and the hybrid hasn't tested any other charge. The valence-band top is the perfect cell's highest level, moved by r²SCAN's step from its k-point to the true top, and the gap of 1.9 eV is HSE06's by our DFT code.", "An electron that might trap itself beside it wasn't sought. Only the nearest neighbours are listed, so longer bonds may be left out.", "The remaining notes are on the crystal's structure and ground state.", "r²SCAN puts Cu's and Ag's filled d levels too high, so such a compound's gap is typically 0.6 to 1.1 eV too narrow, and can close."], "values": {"host_band_gap_eV": 1.93, "stable_charges": [0], "transition_levels": []}, "structure": {"cell": {"a": 11.926, "b": 5.38, "c": 5.397, "beta": 116.67}, "sites": [["Cu", "4c", 0.1324, 0, 0.8679], ["Ga", "4c", 0.1267, 0.4804, 0.3825], ["Se", "2a", 0, 0.7444, 0], ["S", "2b", 0, 0.2353, 0.5], ["S", "4c", 0.2498, 0.2355, 0.2522]], "relaxed_in": "r²SCAN", "starting_structure": "a calculated one from the Open Quantum Materials Database"}, "ground_state": {"method": "r²SCAN", "program": "our DFT code", "energy_above_hull_meV_per_atom": 5, "magnetic_order": "none"}, "notes_on_the_results": {"notes": ["The defect is neutral at every Fermi level, with no level found in the gap. No positive state was found to be stable in the gap. No negative state was found to be stable in the gap.", "Counting from the valence-band top, the study from r²SCAN's energies, in the same gap, has no level in the gap.", "At a charge of 0, it has 2 Cu at 2.31 Å and 2 Ga at 2.31 Å, where Se had 2 Ga at 2.40 Å and 2 Cu at 2.43 Å."]}, "run_times": {"this_property": ["Our DFT code, r²SCAN single point (8 atoms, 60 k-points): 6 s on 4 vCPUs (AMD EPYC).", "Our DFT code, HSE06 single point (8 atoms, 5×5×5 k-mesh): 72 s on 16 vCPUs (AMD EPYC).", "Our DFT code, r²SCAN single point with band energies (8 atoms, 128 k-points, bands at 4 k-points): 9 s on 4 vCPUs (AMD EPYC).", "Our DFT code, r²SCAN DFPT Γ-point phonons, permittivity and Born charges with their ground state (8 atoms, 128 k-points, 432-point k-mesh for the density and further k-points of its own for the field's response): 2.0 min on 16 vCPUs (AMD EPYC).", "pydefect, finite-size charge corrections, 14 runs: 2 s each on 4 vCPUs (AMD EPYC), summing to 28 s.", "Its runs, timed or not, include those on the perfect crystal, and the semilocal search for the defect's structures."]}}